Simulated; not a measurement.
{"fragment": "SiFN(CH3)2", "formula": "SiC2H6NF", "face": "C49-TiSi₂(021)", "about": "Part of a network of reactions for the thermal atomic layer deposition of TiSi2 on itself. The slab was cut from the crystal at rev-vdW-DF2's lattice (a = 3.537, b = 13.585, c = 3.572 Å), and is 8.6 Å thick, with its lowest 56% of atoms held and Si outermost. In rev-vdW-DF2 it had the lowest surface energy, by only 0.1%, of 34 endings of 9 low-index faces that aren't polar, each in its smallest cell, at chemical potentials midway between those of the film's equilibria with its two neighbouring solids. In rev-vdW-DF2's tests of this slab with Cl, CO and an adatom, a finer k-mesh than the energies' moved an energy of adsorption by up to 0.010 eV (0.7%), a wider cell (where the site was the same) by 0.01 eV (0.8%), and more held layers by 0.04 eV (3.3%), where the percentages are of those energies' mean size. By rev-vdW-DF2's static energies this ending would take up more Si even at the film's Si-poor limit, so a lone fragment here binds to a face that would probably be partly covered. The solid TiSi2 of a cycle's reactions is the usual form, against which this one's static energy is -0.015 eV an atom in rev-vdW-DF2. The film is taken to be this form of the crystal, though it may grow in another, or be amorphous.", "method": "Plane-wave PAW DFT. rev-vdW-DF2 made the structures and vibrations, from starts that learned potentials proposed, and r²SCAN+rVV10, optB88-vdW and RPBE are single points on those structures. optB88-vdW is close kin to rev-vdW-DF2, so their agreement shows little, and RPBE has no dispersion, so it binds large fragments too weakly. A star marks what is adsorbed. Each fragment is alone in its cell on a clean face, where a film that grows is crowded and rough. Energies are electronic, with no zero-point energy unless they say so. The slab is Ti30Si60, with its lowest 50 atoms held, in a cell of 1.36 nm² by 25 Å, with a dipole correction. Its k-mesh is 2×2 shifted for structures and 3×3 for energies, which are extrapolated from a Gaussian smearing of 0.2 eV. Each energy had a search for lower electronic states. rev-vdW-DF2's also tested for a magnet, and the other methods have spin only where it found one. Free molecules and solids were relaxed in rev-vdW-DF2 too, in cells and meshes of their own, and each method has one cutoff for them and the slab. Atoms count as bonded within 1.22 times the sum of their covalent radii plus 0.1 Å, and hollows of different stacking aren't told apart. Wavenumbers are with the slab held still, so by the reduced mass the stretch of a bond to one of its atoms is too low, by up to about half where that atom is much the lighter.", "search": "The learned potential PET-MAD relaxed 112 starts, which were made by docking it at random sites. It then tried 96 changes to the lowest. Another learned potential relaxed 144 more starts. DFT relaxed 5 of the proposed structures.", "known_errors": ["Against 9 binding energies of H, O and small molecules on Ru, Rh and Ir, derived from measurements, the mean absolute error was 0.33 eV (29% of the mean size) in rev-vdW-DF2, 0.49 (43%) in r²SCAN+rVV10, 0.33 (29%) in optB88-vdW and 0.29 (25%) in RPBE. In rev-vdW-DF2, all of them were too strong. RPBE's error is mostly that of NH₃ and two alkanes, which it binds too weakly or not at all. In rev-vdW-DF2, 7 differences between them of over 0.2 eV (0.61 on average) were 25% off, and 100% had the right sign. So rev-vdW-DF2 missed our pass mark (0.2 eV and 25%, with differences under 50% off and 85% right in sign). Trends between faces are barely tested. No measured case had a halogen, a precursor or a large ligand, or was on Mo or a compound.", "A random 75 early fragments were searched again, about three times as hard and from another seed. In rev-vdW-DF2 that found a state over 0.1 eV lower (3% of a mean formation energy) in 6 of them, by at most 0.8 eV. The larger ones among them had had about 50 to 65 starts on PET-MAD, where later ones have 112."], "first_starts_that_became_something_else_on_PET-MAD": {"N(CH3)2* + F* + Si*": 1, "SiN(CH3)2* + F*": 1}, "formation_energy_eV": {"reaction": "2 CH4(g) + NH3(g) + SiH4(g) + HF(g) → SiFN(CH3)2* + 5 H2(g)", "rev-vdW-DF2": -0.72, "r²SCAN+rVV10": -0.63, "optB88-vdW": -0.73, "RPBE": 0.79, "range": "1.52 eV, 212% of their mean size (0.10 eV without RPBE)", "signs": "differ, but only by RPBE's"}, "in_rev-vdW-DF2": {"bonded": "N to 1 Si; Si to 2 Si and 1 Ti", "bonds_to_the_slab_Å": {"N5–Si(s)": [1.99], "Si10–Si(s)": [2.36, 2.69], "Si10–Ti(s)": [2.51]}, "own_bonds_Å": {"C1–N5": 1.48, "N5–C6": 1.49, "N5–Si10": 1.88, "Si10–F11": 1.63}, "bader_charge_e": -0.4, "bader_charges_e": {"C1": 0.28, "N5": -1.5, "C6": 0.28, "Si10": 1.23, "F11": -0.87}, "work_function_eV": {"clean": 4.95, "with_it": 4.35}, "d_band_centre_of_the_bonded_atoms_when_clean_eV": 1.01, "largest_move_of_a_slab_atom_Å": 0.1, "wavenumbers_cm-1": "89 95 100 154 176 187 215 226 231 272 323 376 479 537 794 873 1004 1074 1096 1144 1205 1383 1410 1422 1429 1442 1447 2921 2935 2993 3012 3015 3018", "poses_and_their_eV_above_it_on_the_structures_mesh": [["N to 1 Si; Si to 2 Si and 1 Ti", 0.0], ["N to 1 Si; Si to 2 Si and 1 Ti", 0.07], ["Si to 2 Si", 0.22], ["Si to 2 Si and 1 Ti", 0.29]], "structure_Å": "C1 0.00 0.00 2.55; H2 -0.12 -1.07 2.79; H3 0.86 0.13 1.88; H4 0.17 0.57 3.48; N5 -1.23 0.50 1.89; C6 -2.39 0.32 2.80; H7 -3.31 0.67 2.32; H8 -2.23 0.89 3.73; H9 -2.51 -0.75 3.04; Si10 -1.18 2.21 1.12; F11 -1.34 3.10 2.47; Si(s) -1.64 -0.24 0.08; Ti(s) -1.96 2.13 -1.26; Si(s) 0.73 2.37 -0.26"}, "run_times": ["a search for a fragment's poses with the learned potential PET-MAD (101 atoms): 586 s on 16 vCPUs (AMD EPYC).", "relaxations with a learned potential, and not DFT (101 atoms): 28 s on one shared H100.", "rev-vdW-DF2 relaxation of a slab, 6 runs (90 to 101 atoms): 52 to 126 s each on 16 vCPUs (AMD EPYC, Intel Xeon).", "rev-vdW-DF2 single point on a slab, with a search for lower electronic states, 3 runs (90 to 101 atoms): 31 to 283 s each on 16 vCPUs (AMD EPYC, Intel Xeon).", "r²SCAN+rVV10 single point on a slab, with a search for lower electronic states, 2 runs (90 to 101 atoms): 119 to 330 s each on 16 vCPUs (AMD EPYC, Intel Xeon).", "optB88-vdW single point on a slab, with a search for lower electronic states, 2 runs (90 to 101 atoms): 33 to 59 s each on 16 vCPUs (AMD EPYC).", "RPBE single point on a slab, with a search for lower electronic states, 2 runs (90 to 101 atoms): 44 to 88 s each on 16 vCPUs (AMD EPYC, Intel Xeon).", "rev-vdW-DF2 force constants of an adsorbate by finite differences in the DFT code, 2 runs (101 atoms): 992 to 2,266 s each on 16 vCPUs (Intel Xeon)."]}